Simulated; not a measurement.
{"material": "amorphous B₄₅C₃₇H₁₈ at 2.397 g/cm³", "family": "covalent amorphous films", "design": {"base": "B", "second": "H", "second_percent": 18, "third": "C", "third_percent": 37, "fourth": null, "fourth_percent": 0, "packing": 93}, "nominal_atomic_percent": {"B": 45.0, "C": 37.0, "H": 18.0}, "method": "One cell of this glass, which learned potentials quenched from the melt and DFT then relaxed. One cell's values scatter about the glass's. Springs hindered gas molecules from forming while it was hot, and where there is Si they also hinder any O from bonding to C or H. The density is an input. So fast a quench leaves far more dangling bonds than a real film has, and the composition may really crystallise or unmix. VASP then calculated the cells in r²SCAN+rVV10 at one k-point, without spin. A cell counts as relaxed if no force is over 0.15 eV/Å. A learned potential proposes how the ions follow a strain or a field, and directions in which it slides are pinned. That can leave one cell's modulus a fifth too high. The moduli are Voigt's averages, an upper bound. Neighbours are counted within 0.4 Å of the sum of their covalent radii but not across four-membered rings, and their means are over the atoms other than hydrogen. The mean bond length averages each kind of bond's median, and leaves out bonds to hydrogen. The formation energy is from the elements' crystals and molecules, whose runs had their own cutoff and k-meshes, with no correction. The electrons' responses are plain r²SCAN's. The spectrum is of independent electrons on a finer mesh, with the empty bands raised by HSE06's shift. The index is at 633 nm, from ε∞ in a finite field, with that spectrum's dispersion. A defect's absorption can pull a cell's index below √ε∞.", "check_against_measurements": {"summary": "Against measurements on deposited films, at their measured densities, this method's mean error, and its root-mean-square error in a change, were: Young's modulus 15% high and 31% (9 cases, and 4 with no value); index 31% high and 76% (10 cases, and 7 with no value); dielectric constant κ 4% low and 23% (13 cases, and 1 with no value). Over amorphous materials of all sorts, they were 1% high and 2% for 50 bond lengths, and 1% high and 13% for 53 coordination numbers. The index did no better than predicting no change. No formation energy or thermal conductivity was compared.", "properties": {"Young's modulus": {"bar": "missed, with an error in a change of 31%, against a bar of 22% and 143% for predicting no change", "least_change_taken_as_resolved": "37%"}, "dielectric constant κ": {"bar": "missed, with an error in a change of 23%, against a bar of 15% and 40% for predicting no change", "least_change_taken_as_resolved": "27%"}, "mean bond length": {"bar": "missed, with an error in a change of 2.7% among films, against a bar of 2% and 22% for predicting no change", "least_change_taken_as_resolved": "4%"}, "mean coordination number": {"bar": "missed, with an error in a change of 13% (15% among films), against a bar of 10% and 69% for predicting no change", "least_change_taken_as_resolved": "17%"}}, "failed": {"refractive index": "an error in a change of 76%, against a bar of 3.5% and 18% for predicting no change"}}, "atoms_in_the_cell": {"B": 50, "C": 41, "H": 20}, "density_g_per_cm3": 2.397, "youngs_modulus_gpa": 330.973, "mean_coordination": 4.495, "mean_bond_length_angstrom": 1.648, "formation_energy_ev_per_atom": 0.296, "pressure_gpa": 10.963, "bulk_modulus_gpa": 203.344, "shear_modulus_gpa": 134.681, "electronic_dielectric_constant": 8.387, "hse06_gap_between_levels_at_gamma_ev": 1.096, "failures": [], "structure_from_the_learned_potential": {"cubic_cell_side_angstrom": 9.002, "positions_angstrom": {"B": [[0.158, 3.802, 7.576], [1.354, 0.709, 0.018], [6.29, 2.04, 4.173], [3.426, 1.662, 5.18], [6.511, 3.894, 4.105], [8.461, 4.344, 5.857], [7.978, 7.898, 8.9], [2.346, 1.037, 7.747], [6.735, 4.489, 5.974], [6.317, 6.934, 6.743], [7.102, 2.848, 2.754], [5.437, 5.062, 5.059], [3.684, 2.007, 7.973], [4.697, 6.385, 1.253], [8.113, 3.939, 8.883], [4.959, 4.229, 6.496], [7.095, 0.634, 7.213], [3.272, 7.465, 4.86], [2.867, 3.307, 3.592], [5.183, 1.394, 7.109], [6.147, 4.204, 7.79], [4.027, 4.946, 0.333], [4.218, 2.759, 6.392], [2.205, 6.895, 2.759], [4.171, 0.431, 1.038], [8.13, 0.86, 0.932], [7.185, 7.045, 4.411], [3.758, 3.631, 1.539], [3.926, 8.937, 2.808], [3.876, 0.251, 7.583], [8.689, 7.872, 2.389], [2.349, 2.477, 2.123], [2.505, 2.14, 6.533], [3.538, 2.099, 0.758], [8.883, 2.82, 6.154], [5.111, 1.688, 5.376], [4.96, 1.364, 3.32], [3.269, 1.593, 3.411], [2.703, 0.422, 6.24], [7.778, 1.337, 3.423], [2.792, 0.89, 1.887], [4.442, 0.252, 5.951], [5.076, 2.043, 1.635], [0.769, 5.598, 8.191], [6.502, 1.775, 8.244], [0.21, 3.469, 4.43], [1.733, 8.66, 1.836], [8.053, 5.292, 2.472], [4.547, 5.936, 6.565], [6.31, 7.174, 2.646]], "C": [[7.727, 6.681, 2.99], [0.576, 6.028, 0.716], [6.461, 6.125, 5.478], [3.945, 4.252, 3.033], [1.123, 7.956, 3.067], [5.094, 4.99, 3.557], [7.18, 8.218, 6.585], [0.761, 2.246, 2.098], [6.523, 8.138, 0.439], [0.031, 6.373, 7.083], [6.267, 3.036, 1.382], [5.306, 0.426, 2.116], [1.256, 8.775, 4.238], [2.198, 8.526, 5.147], [0.342, 1.735, 0.733], [7.772, 0.225, 2.285], [2.817, 7.514, 0.168], [4.038, 8.315, 8.862], [7.157, 0.442, 8.832], [1.87, 5.822, 1.567], [1.497, 8.158, 0.365], [8.692, 2.687, 3.1], [8.394, 7.677, 7.375], [3.075, 6.218, 0.725], [1.577, 4.329, 7.908], [5.259, 7.366, 0.062], [3.228, 6.456, 6.053], [0.239, 7.46, 0.744], [1.667, 4.023, 4.301], [5.518, 6.433, 7.897], [7.45, 8.441, 5.114], [8.328, 5.12, 0.934], [6.734, 3.187, 8.875], [7.532, 0.936, 4.887], [3.714, 7.345, 3.331], [8.121, 1.467, 6.163], [4.829, 5.077, 7.932], [4.967, 6.463, 2.878], [8.013, 4.076, 3.413], [6.46, 8.561, 1.945], [0.007, 5.767, 5.854]], "H": [[2.636, 6.901, 6.849], [8.547, 8.225, 4.992], [0.854, 1.284, 2.619], [1.596, 5.011, 3.839], [2.63, 5.641, 5.666], [8.972, 0.807, 6.386], [7.537, 5.754, 0.48], [1.378, 2.592, 6.198], [3.259, 5.085, 2.92], [0.659, 0.667, 4.325], [0.227, 2.519, 8.961], [1.995, 3.871, 8.792], [2.027, 4.233, 5.3], [1.892, 4.769, 1.821], [4.791, 8.261, 5.359], [0.107, 6.319, 4.924], [5.904, 4.032, 1.621], [5.19, 5.262, 0.968], [0.235, 8.387, 7.261], [2.316, 4.392, 7.13]]}}, "structure_relaxed_by_dft": {"cubic_cell_side_angstrom": 9.002, "positions_angstrom": {"B": [[0.152, 3.759, 7.647], [1.433, 0.698, 0.095], [6.342, 1.912, 4.228], [3.499, 1.727, 5.184], [6.724, 3.606, 4.508], [8.295, 4.234, 5.276], [7.969, 7.815, 8.868], [2.344, 1.026, 7.734], [6.672, 4.391, 6.061], [6.338, 6.921, 6.726], [7.138, 2.793, 2.844], [5.627, 5.05, 4.981], [3.667, 2.045, 7.985], [4.686, 6.41, 1.238], [8.17, 3.854, 8.971], [4.868, 4.29, 6.518], [7.131, 0.661, 7.187], [3.201, 7.463, 4.847], [2.936, 3.304, 3.568], [5.195, 1.435, 7.174], [6.146, 4.145, 7.821], [4.055, 4.936, 0.376], [4.23, 2.793, 6.421], [2.17, 6.97, 2.713], [4.181, 0.418, 1.003], [8.149, 0.853, 0.901], [7.251, 7.043, 4.41], [3.714, 3.635, 1.492], [3.885, 8.998, 2.794], [3.861, 0.262, 7.565], [8.594, 7.894, 2.59], [2.378, 2.549, 2.096], [2.512, 2.162, 6.523], [3.553, 2.126, 0.723], [8.774, 2.877, 6.242], [5.171, 1.714, 5.476], [5.046, 1.342, 3.257], [3.392, 1.641, 3.372], [2.697, 0.455, 6.197], [7.798, 1.255, 3.417], [2.8, 0.937, 1.782], [4.473, 0.281, 5.949], [5.037, 2.147, 1.675], [0.714, 5.622, 8.02], [6.465, 1.738, 8.349], [0.391, 3.32, 4.393], [1.702, 8.759, 1.66], [8.045, 5.239, 2.571], [4.402, 5.932, 6.709], [6.25, 7.229, 2.661]], "C": [[7.687, 6.67, 2.963], [0.561, 5.971, 0.757], [6.813, 6.031, 5.564], [3.948, 4.389, 3.141], [1.104, 8.059, 2.938], [4.89, 5.26, 3.634], [7.112, 8.23, 6.57], [0.787, 2.244, 2.099], [6.54, 8.092, 0.413], [8.843, 6.229, 7.024], [6.296, 3.075, 1.491], [5.309, 0.444, 2.042], [1.247, 8.869, 4.176], [2.156, 8.552, 5.093], [0.348, 1.729, 0.746], [7.772, 0.175, 2.25], [2.86, 7.498, 0.14], [4.053, 8.314, 8.822], [7.197, 0.422, 8.81], [1.879, 5.84, 1.557], [1.523, 8.1, 0.273], [8.78, 2.641, 3.155], [8.311, 7.592, 7.331], [3.087, 6.21, 0.702], [1.565, 4.366, 7.898], [5.258, 7.367, 0.025], [3.142, 6.493, 6.078], [0.321, 7.304, 0.434], [1.755, 4.031, 4.302], [5.46, 6.449, 7.84], [7.471, 8.415, 5.115], [8.379, 5.041, 1.04], [6.761, 3.179, 8.96], [7.589, 0.893, 4.865], [3.64, 7.426, 3.331], [8.157, 1.445, 6.168], [4.852, 5.021, 7.98], [4.895, 6.58, 2.9], [8.035, 4.053, 3.568], [6.439, 8.553, 1.882], [8.487, 5.741, 5.67]], "H": [[2.565, 7.015, 6.85], [8.583, 8.217, 5.053], [0.905, 1.293, 2.62], [1.589, 5.012, 3.834], [2.482, 5.698, 5.749], [0.038, 0.821, 6.42], [7.538, 5.641, 0.619], [1.456, 2.68, 6.189], [3.244, 5.126, 2.741], [0.657, 0.759, 4.303], [0.292, 2.524, 8.978], [1.971, 4.008, 8.836], [2.12, 4.262, 5.293], [1.894, 4.791, 1.838], [4.853, 8.3, 5.366], [0.041, 6.292, 4.891], [5.963, 4.083, 1.741], [5.196, 5.276, 1.034], [0.171, 8.266, 7.158], [2.317, 4.325, 7.126]]}}, "run_times": ["melt and quenches on learned NEPs in LAMMPS, and an anneal on PET-MAD-S 1.6, 6 runs (111 to 112 atoms): 4,381 to 4,760 s each on 4 vCPUs (Intel Xeon).", "r²SCAN+rVV10 relaxation in VASP, 6 runs (111 to 112 atoms): 315 to 632 s each on 16 vCPUs (AMD EPYC, Intel Xeon).", "r²SCAN response to a field in VASP, 4 runs (111 atoms): 492 to 1,053 s each on 16 vCPUs (AMD EPYC, Intel Xeon).", "r²SCAN+rVV10 force constants in VASP, 4 runs (111 atoms): 331 to 637 s each on 16 vCPUs (AMD EPYC, Intel Xeon).", "r²SCAN+rVV10 elastic constants in VASP, 6 runs (111 to 112 atoms): 512 to 1,075 s each on 16 vCPUs (AMD EPYC, Intel Xeon).", "HSE06 levels in VASP, 4 runs (111 atoms): 40 to 73 s each on 16 vCPUs (AMD EPYC, Intel Xeon).", "r²SCAN optical spectrum in VASP, 4 runs (111 atoms): 165 to 195 s each on 16 vCPUs (AMD EPYC, Intel Xeon)."]}